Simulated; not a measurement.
{"formula": "YRuGeH", "space_group": "P4/nmm", "property": "relaxed structure and formation energy", "method": {"name": "r²SCAN", "program": "dft", "known_error": "On compounds other than oxides and halides in our tests, it missed measured formation enthalpies by 0.06 eV per atom and volumes by 1.6% on average. Its competing phases and elements may have used any of our builds. Put on one zero, their energies agreed within 0.13 meV per atom in nine of ten, but about one magnetic run in fifty ended in another state."}, "notes": ["A learned potential took the relaxation's first steps, and DFT finished it. No distortion of lower symmetry was looked for, except any that an order of spins or orbitals brings, so the crystal may be unstable against one.", "The hull is built from a list of measured and predicted phases of these elements, in the same method. Most of those were relaxed by a learned potential and then loosely by DFT, which in a few left the potential's cell as it was.", "In our tests the cohesive energies of 22 transition metals missed by 0.4 eV per atom on average, and a compound carries its elements' errors in proportion.", "The states at the Fermi level are averaged over about 0.1 eV.", "The formation energy leaves out zero-point energy, which matters with so much hydrogen.", "Our list of phases has no other structure of this formula, so none was compared."], "structure": {"origin_choice": 2, "cell": {"a": 4.09, "c": 7.253}, "sites": [["Y", "2c", 0.25, 0.25, 0.3408], ["Ru", "2a", 0.75, 0.25, 0], ["Ge", "2c", 0.25, 0.25, 0.8165], ["H", "2b", 0.75, 0.25, 0.5]], "relaxed_in": "r²SCAN", "before_relaxation": {"source": "a calculated one from the Alexandria database", "space_group": "P4/nmm", "origin_choice": 2, "cell": {"a": 4.111, "c": 7.261}, "sites": [["Y", "2c", 0.25, 0.25, 0.3409], ["Ru", "2a", 0.75, 0.25, 0], ["Ge", "2c", 0.25, 0.25, 0.8126], ["H", "2b", 0.75, 0.25, 0.5]]}}, "values": {"formation_energy_eV_per_atom": -0.731, "energy_above_hull_meV_per_atom": 10, "cohesive_energy_eV_per_atom": 4.89, "band_gap_eV": 0.0, "states_at_fermi_level_per_eV_per_atom": 0.37, "unenhanced_sommerfeld_coefficient_mJ_per_K2_per_mol_of_atoms": 0.87, "density_g_per_cm3": 7.22, "volume_Å3_per_atom": 15.17, "magnetic_order": "none", "dimensions_of_bonding": 3, "is_polar": false, "nearest_neighbours_Å": {"Y–H": 2.35, "Ru–Ge": 2.44}, "neighbours": {"Y": "4 H at 2.35 Å, 4 Ge at 3.11 Å and 4 Ru at 3.21 Å [1 more Ge at 3.45 Å]", "Ru": "4 Ge at 2.44 Å, 4 Ru at 2.89 Å and 4 Y at 3.21 Å", "Ge": "4 Ru at 2.44 Å and 4 Y at 3.11 Å [1 more Y at 3.45 Å]", "H": "4 Y at 2.35 Å [HY₄ tetrahedron, angles 104 to 121°]"}, "shortest_distances_of_other_pairs_Å": {"Y–Y": 3.7, "Ge–Ge": 3.93}, "lowest_mixture_of_other_formulas": [{"formula": "YRu2Ge2", "space_group": "I4/mmm", "share_of_atoms": 0.625, "formation_energy_eV_per_atom": -0.705, "structure_is_from": "the Materials Project"}, {"formula": "YH2", "space_group": "Fm-3m", "share_of_atoms": 0.375, "formation_energy_eV_per_atom": -0.799, "structure_is_from": "the Materials Project"}], "energy_above_that_mixture_meV_per_atom": 10}, "notes_on_the_results": {"notes": ["Through its 4 H, Y shares edges with 4 Y, and corners with 4 Y (Y–H–Y 121°). That count leaves out Ru and Ge.", "The formation energy is relative to hcp Y (ferromagnetic in r²SCAN, unlike the real metal; the moments lower that metal by about 40 meV per Y atom), hcp Ru, diamond Ge and H₂ molecules.", "No lower state came from starting with parallel or opposed spins. The first, coarse run had moments, which died in the relaxation."]}, "run_times": {"relaxation_and_ground_state": ["The learned potential PET-MAD, first guess at the structure, which DFT may not use (8 atoms): 8 s on 4 vCPUs (Intel Xeon).", "r²SCAN single point, 10 runs: from 6 s (8 atoms, 72 k-points, spin-polarised) to 51 s (16 atoms, 144 k-points, spin-polarised, light settings) on 4 vCPUs (Intel Xeon), summing to 3.0 min.", "r²SCAN single point, 2 runs (16 atoms, spin-polarised, light settings): 13 s (147 k-points) and 13 s (144 k-points) on 16 vCPUs (Intel Xeon).", "r²SCAN relaxation, 2 runs (8 atoms, 300 k-points, spin-polarised, 6 steps): 8 to 9 s each on 16 vCPUs.", "r²SCAN single point with band energies (8 atoms, 384 k-points, bands at 186 k-points): 16 s on 4 vCPUs (Intel Xeon).", "Together these used 25 vCPU-minutes."]}}